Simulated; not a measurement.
{"formula": "NaLiAl4Si2O10(OH)2", "space_group": "C2", "property": "effective masses", "method": {"name": "r²SCAN without spin–orbit coupling or phonons, as the bare bands' conductivity masses, averaged over each edge's carriers at 300 K", "program": "The DFT code and BoltzTraP2 26.3.1", "known_error": "We have no test on bands as narrow as its holes', whose masses depend strongly on the functional, and whose real carriers often hop as small polarons, while in our tests the electrons' masses of 12 semiconductors were 8% off HSE06's."}, "notes": ["A carrier's mass is the harmonic mean over directions.", "The distance to the next band is the least at one k-point, among the states within 0.1 eV of the edge.", "A density-of-states mass gives the effective density of states at 300 K, and can lie under the conductivity mass where a band isn't parabolic.", "Coordinates of k are in the reciprocal axes of the conventional cell.", "The remaining notes are on the crystal's structure and ground state.", "The gap in r²SCAN is typically 20 to 30% too narrow, by our tests."], "values": {"electron_mass_mₑ": 0.47, "electron_masses_by_direction_mₑ": {"along a": 0.46, "along b": 0.46, "normal to the ab plane": 0.5}, "electron_density_of_states_mass_mₑ": 0.47, "effective_density_of_conduction_states_at_300_K_per_cm3": 8e+18, "conduction_bottom_at": "Γ", "distance_to_the_next_conduction_band_eV": 0.31, "hole_mass_mₑ": 31, "hole_masses_by_direction_mₑ": {"along b": 22, "at 24° from a": 33, "at 14° from [101]": 47}, "hole_density_of_states_mass_mₑ": 21, "effective_density_of_valence_states_at_300_K_per_cm3": 2.5e+21, "valence_top_at": "zone-boundary point k = (0.5, 0.5, −0.5)", "distance_to_the_next_valence_band_eV": 0.0}, "structure": {"cell": {"a": 5.113, "b": 8.857, "c": 19.287, "beta": 95.16}, "sites": [["Na", "2a", 0, 0.0006, 0], ["Na", "2b", 0, 0.1739, 0.5], ["Li", "4c", 0.2408, 0.3411, 0.75], ["Al", "4c", 0.037, 0.5083, 0.6076], ["Al", "4c", 0.0401, 0.3354, 0.1075], ["Al", "4c", 0.2426, 0.5022, 0.25], ["Al", "4c", 0.246, 0.6727, 0.75], ["H", "4c", 0.0422, 0.0045, 0.1515], ["H", "4c", 0.0537, 0.1681, 0.6515], ["Si", "4c", 0.0322, 0.6665, 0.1064], ["Si", "4c", 0.0437, 0.8389, 0.6064], ["O", "4c", 0.0492, 0.5241, 0.699], ["O", "4c", 0.0474, 0.6552, 0.1931], ["O", "4c", 0.0511, 0.0173, 0.2013], ["O", "4c", 0.0559, 0.1573, 0.7013], ["O", "4c", 0.0969, 0.8381, 0.6931], ["O", "4c", 0.1034, 0.3367, 0.199], ["O", "4c", 0.1457, 0.5098, 0.078], ["O", "4c", 0.1491, 0.6804, 0.5777], ["O", "4c", 0.2053, 0.8091, 0.0846], ["O", "4c", 0.2081, 0.9782, 0.5775], ["O", "4c", 0.2276, 0.1888, 0.0772], ["O", "4c", 0.2321, 0.3579, 0.5847]], "relaxed_in": "r²SCAN", "starting_structure": "a calculated one from the Open Quantum Materials Database"}, "ground_state": {"method": "r²SCAN", "program": "dft", "energy_above_hull_meV_per_atom": 0, "magnetic_order": "none"}, "notes_on_the_results": {"notes": ["The valence band comes within 0.02 eV of its top at Γ too."]}, "run_times": {"this_property": ["r²SCAN single point with band energies, 6 runs (44 atoms, 24 k-points): from 17 s (bands at 41 k-points) to 3.1 min (bands at 320 k-points) on 16 vCPUs (Intel Xeon), summing to 7.4 min.", "r²SCAN single point with band energies (44 atoms, 24 k-points, bands at 1 k-point): 34 s on 4 vCPUs (Intel Xeon).", "BoltzTraP2, band interpolation and Boltzmann transport (44 atoms, 13 bands, 344 irreducible k-points): 16 s on 4 vCPUs (AMD EPYC).", "Together these used 2.0 vCPU-hours."]}}